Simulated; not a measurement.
{"formula": "Mg3ZnTe4", "space_group": "P-43m", "property": "point defect", "of": {"defect": "Zn vacancy"}, "method": {"name": "r²SCAN+rVV10 supercell at one k-point, searched from several starting structures in PBEsol, corrected for its size, and set against HSE06's band edges", "program": "VASP 6.6.1, with our DFT code for the band edges and the permittivity, and pydefect 0.10.1 for the correction", "known_error": "This sort of defect wasn't checked systematically, but donors' levels deeper than 0.1 eV were 0.4 eV from measured ones on average, and anion vacancies' 0.6 eV, and localised holes were up to 0.8 eV too deep; formation energies were 0.5 eV off for Schottky and Frenkel pairs, nearly all in halides, and a like calculation of neutral oxygen vacancies was 0.8 eV off."}, "notes": ["Charges from +4 to −2 were calculated, in a supercell of 48 atoms whose images lie 11.0 Å apart. There, at one mean-value k-point, away from Γ, VASP relaxed 37 defect structures with PBEsol, and then, with r²SCAN+rVV10, the best at each charge that the defect held. A relaxation stops, often at its first step in the second functional, once it is predicted to gain under 4 meV more in the first or 8 meV in the second, and that gain is counted. One that runs out of steps may have up to 50 meV left. The size correction (after Kumagai and Oba) uses a static permittivity of 8.0.", "The remaining notes are on the crystal's structure and ground state.", "The gap in r²SCAN+rVV10 is typically 20 to 30% too narrow, by our tests.", "With spin–orbit coupling a gap in r²SCAN+rVV10 is usually too narrow, so it needn't be nearer the real one than the gap without."], "caution": "Some of these results are doubtful; see the notes after them.", "structure": {"cell": {"a": 6.352}, "sites": [["Mg", "3c", 0, 0.5, 0.5], ["Zn", "1a", 0, 0, 0], ["Te", "4e", 0.2421, 0.2421, 0.2421]], "relaxed_in": "r²SCAN+rVV10", "starting_structure": "a calculated one from the Alexandria database"}, "values": {"host_band_gap_eV": 2.82, "stable_charges": null, "transition_levels": [{"charges": "0/-1", "above_valence_band_eV": null, "below_conduction_band_eV": null}, {"charges": "-1/-2", "above_valence_band_eV": 1.34, "below_conduction_band_eV": 1.48, "kind": "hole localised at the defect"}], "formation_energy_with_fermi_level_at_valence_band_top_eV": {"+2": 1.47, "0": null, "-1": 2.78, "-2": 4.11}, "formation_energy_with_fermi_level_in_mid_gap_eV": 1.29, "growth_for_these_energies": {"favours_the_defect": "most", "chemical_potentials_from_elements_at_0_K_eV": {"Zn": -0.98}, "in_equilibrium_with": ["the phases into which the crystal would decompose, in its place", "solid MgTe from the Materials Project", "solid ZnTe from the Materials Project", "solid MgTe₂ from the Materials Project"]}, "opposite_growth": {"chemical_potentials_from_elements_at_0_K_eV": {"Zn": 0.0}, "in_equilibrium_with": ["the phases into which the crystal would decompose, in its place", "elemental Zn"], "adds_to_formation_energy_eV": 0.98}, "unpaired_electrons": {"-1": 1, "-2": 0}, "capture_of_a_carrier": {"charge_before": -1, "captures": "electron", "zero_phonon_line_eV": 1.48, "relaxation_energy_eV": 0.43, "mean_phonon_energy_meV": 24, "huang_rhys_factor": 18.4, "classical_barrier_to_nonradiative_capture_eV": 0.63, "emission_peak_if_radiative_eV": 1.05, "emission_width_at_300_K_eV": 0.36}}, "ground_state": {"method": "r²SCAN+rVV10", "program": "our DFT code", "energy_above_hull_meV_per_atom": 15, "magnetic_order": "none"}, "notes_on_the_results": {"notes": ["Aligned by the mean electrostatic potential, HSE06's valence-band top lies 0.27 eV below r²SCAN+rVV10's, and its conduction-band bottom 0.15 eV above r²SCAN+rVV10's, whose gap is 2.40 eV with the supercell's settings. These values leave out spin–orbit coupling, which narrows the ground state's gap by 0.26 eV. Unless it is said below, a deep level stays put while those edges move, so its depth changes by that edge's shift.", "The level (0/−1) isn't given: a further hole may well be held like the one before it, but this method can't show how deeply. At the level (−1/−2) the hole is localised on a single Te (one with 3 Mg neighbours). Its energy is taken from the orbital that it empties, in the distorted cell with that orbital filled, since r²SCAN would spread it out, and moves with the valence-band top from r²SCAN to HSE06.", "At a charge of −2, its 4 nearest Te (at first 2.66 Å away) move about 0.05 Å inwards. At a charge of +2, one Te atom nearby moves 3.3 Å, into the empty site, and then has 3 Te at 2.95 Å. At a charge of −1 the defect has the localised hole. 74% of its orbital is on one Te. The Te's 3 bonds to Mg, of 2.71 Å, lengthen by 0.10 Å. The Te moves 0.42 Å relative to those neighbours.", "These energies put the crystal 15 meV per atom above its competing phases of other formulas, which is within the functional's error, so it is taken as level with them, which narrows the chemical potentials' range or fixes them.", "At a charge of −1 the defect can capture an electron from the conduction-band bottom, which frees 1.48 eV. The atoms then move, by 5.9 amu^½ Å in mass-weighted distance, and give 0.43 eV to phonons, so the emission peaks at 1.05 eV. Of that relaxation, 0.11 eV is the correction for the cell's size, mostly for the ions' polarisation beyond it. The motion and its forces are only those within the cell. By the forces that set off that motion, the phonons' mean energy is 24 meV, and so the Huang–Rhys factor is 18. That makes the band 0.24 eV wide at half its height in the cold, and 0.36 eV at 300 K. The two states' parabolas cross 0.63 eV up, which is the classical barrier to capture without light. Any error in HSE06's gap passes into these energies. Stiff modes rule the phonons' mean energy, so the Huang–Rhys factor is a lower bound. In our tests in GaN, this method's emission peaks were 0.15 to 0.9 eV too low.", "At a charge of 0 at least one starting structure didn't settle, or rearranged the whole cell, and is left out. At a charge of 0 or above, the vacancy's holes can bond the anions around it in many ways. So further starting structures brought those anions together, or moved one towards the empty site. The most promising new structures, if any, were also relaxed in r²SCAN+rVV10, and count where it finds them clearly lower. A still lower one isn't ruled out.", "These further numbers aren't settled. A state at a charge of 0 isn't counted, since this method can't put a further, loosely held hole on the same footing as the trapped first one. If it is counted, then by r²SCAN+rVV10's own states, at +4, +3, +2, +1, 0, −1 and −2, without the trapped one, (+2/0) lies 0.47 eV above the valence-band top, and (0/−1) lies 0.62 eV above the valence-band top.", "Whether a charge more positive than 0 is stable isn't known, since that turns on an energy that this method can't give.", "These numbers aren't settled, and are only for information. The charges that came out stable are +2, −1 and −2. With the Fermi level at the valence-band top, the formation energy came out at 2.35 eV at a charge of +4, 1.65 eV at +3 and 2.56 eV or less at 0. A bound isn't a run's energy, but that of the next charge with a weakly bound carrier added. Counted from the valence-band top, the runs put the level (+2/−1) at 0.44 eV.", "With the Fermi level less than 0.76 eV below the conduction-band bottom its energy is below zero, so it would form until it had pushed the Fermi level back.", "At a charge of +2 it has in effect become Te on Zn's site beside a vacancy of Te. No barrier to that change was calculated, so a plain vacancy may persist, with other levels. Only the nearest neighbours are listed, so longer bonds may be left out. HSE06 often makes so wide a gap too narrow, by a few tenths of an eV or, in the widest, by over 2 eV, so levels may lie further from one edge or both than is given, and one just inside the true gap may be missed. The edges' error also passes into the formation energies of charged states, and of those with a shallow or localised carrier."]}, "run_times": {"this_property": ["Our DFT code, r²SCAN single point, 2 runs (8 atoms): 8 s (32 k-points) and 9 s (256 k-points) on 4 vCPUs.", "Our DFT code, r²SCAN single point with band energies, 3 runs (8 atoms): from 8 s (32 k-points, bands at 19 k-points) to 8 s (5×5×5 k-mesh, bands at 4 k-points) on 4 vCPUs, summing to 24 s.", "Our DFT code, HSE06 single point (8 atoms, 32 k-points): 19 s on 16 vCPUs (AMD EPYC).", "Our DFT code, r²SCAN DFPT Γ-point phonons, permittivity and Born charges with their ground state (8 atoms, 54 k-points, further k-points of its own for the field's response): 71 s on 4 vCPUs (AMD EPYC).", "pydefect, finite-size charge corrections, 46 runs: 2 to 4 s each on 4 vCPUs, summing to 1.8 min.", "Its runs, timed or not, include those on the perfect crystal, and any on an element, but not those behind its hull of competing phases."]}}